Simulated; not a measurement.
{"formula": "TaNb2Ge6", "space_group": "C222", "property": "Bader charges", "method": {"name": "r²SCAN, with Bader's analysis of the density", "program": "our DFT code", "known_error": "In our tests on over 100 crystals, our DFT code's and VASP's mean charges of an element differed by 0.01 e in the median, and by about 0.3 e at most, in perchlorates, where our DFT code's match a calculation with all the electrons."}, "notes": ["A Bader charge is not an oxidation state: in a salt it's usually smaller, and in an alloy it also counts how the atoms share the space.", "Our own script averages the atoms' charges, and gives any maximum of the density on a bond between two like atoms of a non-metal or metalloid to those atoms.", "Electrons between the atoms, as in an electride, count as an atom's unless the density has a maximum there.", "The values leave out spin–orbit coupling."], "values": {"mean_charges_e": {"Ta": 1.02, "Nb": 0.97, "Ge": -0.49}, "mean_basin_volumes_Å3": {"Ta": 15.0, "Nb": 14.5, "Ge": 16.8}}, "structure": {"cell": {"a": 4.975, "b": 8.614, "c": 6.769}, "sites": [["Ta", "2a", 0, 0, 0], ["Nb", "4k", 0.25, 0.25, 0.6678], ["Ge", "4g", 0, 0.3367, 0], ["Ge", "8l", 0.2449, 0.4178, 0.3334]], "relaxed_in": "r²SCAN", "starting_structure": "a calculated one from the Alexandria database"}, "ground_state": {"method": "r²SCAN", "program": "our DFT code", "energy_above_hull_meV_per_atom": 8, "magnetic_order": "none"}, "run_times": {"this_property": ["Our DFT code, r²SCAN single point with Bader charges (9 atoms, 600 k-points): 48 s on 4 vCPUs (AMD EPYC)."]}}